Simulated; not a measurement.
{"subject": "Diffusion of one Ti adatom on Cu(111) under 3% of biaxial tension", "series": ["Adatoms on Cu(111) under 3% of biaxial tension, in which the adatom changes", "Ti adatoms on Cu(111), under strain, in which the biaxial strain changes"], "substrate": "The cell has Cu₆₄ and one adatom, in 10.37 × 10.37 Å at 60°, and is 21.7 Å high. It was cut from the fcc crystal (a = 3.561 Å in r²SCAN+rVV10), with close-packed rows along x, and its lowest 32 atoms are held. The clean slab was relaxed in each semilocal method, also from one random shake, which found nothing lower by over 0.02 eV. No other reconstruction was tried, whatever the real face does.", "method": {"r²SCAN+rVV10": "Plane-wave PAW in the DFT code, with a cutoff of 450 eV (the middle of a smooth one), 3 × 3 k-points centred on Γ, Gaussian smearing of 0.15 eV extrapolated to zero, and a dipole correction. Spin is collinear, with a free moment. Each site and saddle is converged to 0.03 eV/Å on DFT's own forces, and each saddle's DFT curvature along its path is negative or nearly zero, unless a doubt says otherwise. Forces had an SCF tolerance of 1e-6 eV an atom, which is looser than the default. Each energy had the default, and the program's search for lower electronic states.", "PBEsol": "Converged in the same way at its own lattice constant (+0.1%), with a cutoff of 420 eV. Its points began at r²SCAN+rVV10's, and it had no search of its own for other sites or paths.", "RPBE": "Converged in the same way at its own lattice constant (+3.2%), with a cutoff of 420 eV. r²SCAN+rVV10's points didn't give its barriers, so it had a search of its own, from those paths.", "search": "The learned potential PET-MAD-S v1.6.0 and then PET-OMat-S v1.0.0, corrected to this case's 17 r²SCAN+rVV10 points, proposed the structures. From 6 unlike places it found 2 sites and traced 1 path between sites, and 6 exchanges with one surface atom, of which DFT followed the lowest if it came within about 0.6 eV of the hops. Every energy here is DFT's, but which sites a saddle joins, and the stability of each point in other directions, rest on that corrected potential. An exchange that DFT didn't follow can still end far below the adatom's lowest site.", "left_out": "The energies have no zero-point or thermal part, and no spin–orbit coupling. The cell is neutral, and the surface has no defects but those named."}, "known_errors": ["No measurement on a strained, capped, alloyed or partly covered metal was compared. Against 87 measured barriers on flat faces, mostly of metals, r²SCAN+rVV10's median error is 26% (0.08 eV), more often too high than too low, which misses our mark of 20%. Between cases that share an adatom or a substrate and differ by over 0.1 eV, it has the right order in 169 of 186 pairs, with a mean error of 47% of the mean difference. The measurements have errors too, and those of different laboratories sometimes differ severalfold. On the 67 that all three have, the median errors are 25% in r²SCAN+rVV10, 26% in PBEsol and 19% in RPBE.", "Against 26 measured adsorption energies of metal atoms, nearly all on metals, r²SCAN+rVV10's median error is 26% (0.53 eV; always guessing the measured median gives 15%), and it binds too strongly in 21. That misses our mark of 10%.", "A harder search from other starts, begun on another potential, was made for 24 random cases of this sort. It changed none of 31 barriers by over 0.03 eV, and 2 more had a value in only one of the searches. Rearranged structures are only met by chance, and it met one over 0.1 eV below the usual search's lowest in 1 of those cases. In one its lowest site was 1.6 eV (20%) higher.", "In 15 random cases on flat metals, two more layers with a finer k-mesh and more vacuum changed barriers by a mean of 0.01 eV (2% of their mean size) and at most 0.03 eV, and adsorption energies by a mean of 0.04 eV (1% or less of their mean size) and at most 0.14 eV. In 1 case the larger cell gave no barrier. In one more the two cells' lowest sites were unlike structures, 2.8 eV apart.", "In 11 random cases on flat metals, a wider cell changed barriers by a mean of 0.01 eV (3% of their mean size) and at most 0.07 eV, and adsorption energies by a mean of 0.04 eV (1% of their mean size) and at most 0.11 eV. In one more the two cells' lowest sites were unlike structures, 1.1 eV apart."], "meanings": "An adsorption energy is from the clean slab and the free atom, and is negative where the atom binds. A barrier for hopping is the highest saddle on the lowest route that was found from the adatom's lowest site to a copy of it, less that site's energy. A structure counts as rearranged, and not as a site, if an atom of the slab has left its place, or if the adatom lies over 2 Å below where it would touch the slab from above (by covalent radii).", "energies_eV": {"barrier for hopping, in the easiest direction": {"r²SCAN+rVV10": 0.013, "PBEsol": 0.025, "RPBE": 0.012}, "adsorption energy": {"r²SCAN+rVV10": -3.356, "PBEsol": -3.823, "RPBE": -2.859}}, "agreement_between_methods": ["The barrier for hopping spans 0.013 eV among these 3 methods, or 78% of their mean size.", "The adsorption energy spans 0.964 eV among these 3 methods, or 29% of their mean size.", "They agree on the sign of each energy that more than one of them gives."], "rates_per_second": {"about": "At 25, 100, 250 and 400 °C, for crossing one copy of that saddle from the site that its barrier counts from, by transition-state theory with no tunnelling or recrossing. Every method takes r²SCAN+rVV10's prefactors, which treat the adatom alone, on a held slab, as a quantum harmonic oscillator. The prefactors haven't been checked against measurements, and an error of 0.1 eV in a barrier changes a rate 49-fold at 25 °C and 5.6-fold at 400 °C.", "hopping, in the easiest direction": {"prefactor": "1.9e12, 1.9e12, 1.9e12, 1.9e12 (from vibrations of 2.5, 2.6 and 6.0 THz at the site, and 3.4 and 6.0 THz across the saddle)", "note": "The barrier is under 3 kT from 25 °C in r²SCAN+rVV10, PBEsol and RPBE. The motion is then no longer by separate hops, and the rate is only a scale.", "r²SCAN+rVV10": "1.2e12, 1.3e12, 1.4e12, 1.5e12", "PBEsol": "7.2e11, 8.8e11, 1.1e12, 1.2e12", "RPBE": "1.2e12, 1.3e12, 1.5e12, 1.6e12", "fastest_over_slowest": "1.7, 1.5, 1.3, 1.3"}}, "routes_in_r²SCAN+rVV10": {"barrier for hopping, in the easiest direction": "Routes of this height span the whole plane. On the corrected potential one of them has 2 moves, of 1.3 and 1.6 Å, and advances by (-2.6, 0.0) Å."}, "sites_and_saddles_in_r²SCAN+rVV10": {"lowest site": {"place": "an hcp hollow (above an atom of the second layer)", "nearest_neighbours_A": "2 Cu at 2.47, 1 Cu at 2.48", "height_over_the_clean_slab's_outermost_atom_A": 1.89, "most_displaced_atom_of_the_slab": "Cu, by 0.08 Å", "adatom's_Bader_charge_e": 0.95, "adatom's_Hirshfeld_moment_muB": 1.89, "cell's_moment_muB": 2.18, "change_in_the_work_function_eV": -1.04, "atoms_around_the_adatom_A": "Ti 0.00 0.00 0.00; Cu 1.35 0.79 -1.91; Cu -0.01 -1.57 -1.91; Cu -1.37 0.79 -1.91; Cu 2.55 -1.47 -1.84; Cu -0.01 2.96 -1.84; Cu -2.57 -1.47 -1.84; Cu -0.01 0.00 -3.87"}, "saddle of the hop": {"energy_over_the_lowest_site_eV": 0.013, "place": "0.2 Å from a bridge", "nearest_neighbours_A": "1 Cu at 2.42, 1 Cu at 2.43, 1 Cu at 2.71", "height_over_the_clean_slab's_outermost_atom_A": 1.89, "most_displaced_atom_of_the_slab": "Cu, by 0.13 Å", "adatom's_Bader_charge_e": 0.95, "adatom's_Hirshfeld_moment_muB": 1.9, "cell's_moment_muB": 2.2, "change_in_the_work_function_eV": -1.04, "adatom's_rough_share_of_the_motion_along_the_path": 0.93, "atoms_around_the_adatom_A": "Ti 0.00 0.00 0.00; Cu -0.52 1.33 -1.96; Cu 0.89 -1.11 -1.96; Cu -1.72 -1.00 -1.84; Cu 2.06 1.19 -1.81; Cu -0.47 -3.26 -1.86; Cu -3.05 1.22 -1.86; Cu 0.83 0.48 -3.89; Cu 3.43 -1.02 -1.87; Cu 0.83 3.48 -1.87"}}, "in_the_other_searches": {"RPBE": {"lowest site": {"place": "0.3 Å from an hcp hollow (above an atom of the second layer)", "nearest_neighbours_A": "2 Cu at 2.47, 1 Cu at 2.60", "size_of_the_adatom's_moment_muB": 1.86}, "saddle of the easiest hop": {"place": "an fcc hollow (above no atom of the second layer)", "nearest_neighbours_A": "1 Cu at 2.49, 1 Cu at 2.50, 1 Cu at 2.55", "size_of_the_adatom's_moment_muB": 1.88}}}, "clean_surface": {"work_function_eV": {"r²SCAN+rVV10": 4.8, "PBEsol": 4.82, "RPBE": 4.47}, "top_layer's_d_band_centre_from_the_Fermi_level_eV": {"r²SCAN+rVV10": {"Cu": -2.52}}}, "free_atom": {"moment_muB": {"r²SCAN+rVV10": 4.0, "PBEsol": 4.0, "RPBE": 3.7}, "note": "Each is that method's lowest state, while the real atom has 2 unpaired electrons (by ASE's table)."}, "run_times": ["r²SCAN+rVV10 relaxation of a bulk metal in the DFT code (1 atoms): 8 s on 8 vCPUs (AMD EPYC).", "r²SCAN+rVV10 relaxation of a clean slab (64 atoms): 256 s on 16 vCPUs (AMD EPYC).", "search for sites and paths on the learned potential PET-MAD-S v1.6.0 (65 atoms): 254 s on 8 vCPUs (AMD EPYC).", "r²SCAN+rVV10 single points that steer the search in the DFT code, 2 runs (65 atoms): 222 s each on 16 vCPUs (AMD EPYC, AMD EPYC 9755).", "search for sites and paths on the learned potential PET-OMat-S v1.0.0, corrected to the DFT points so far, 6 runs (65 atoms): 75 to 285 s each on 8 vCPUs (AMD EPYC).", "r²SCAN+rVV10 points that settle a minimum, and its search for lower states, in the DFT code, 2 runs (65 atoms): 440 to 801 s each on 16 vCPUs (Intel Xeon).", "r²SCAN+rVV10 points that settle a saddle, and its search for lower states, in the DFT code, 2 runs (65 atoms): 937 to 1,559 s each on 16 vCPUs (AMD EPYC, Intel Xeon).", "r²SCAN+rVV10 single point of a clean slab, with the search for lower states, in the DFT code (64 atoms): 281 s on 16 vCPUs (AMD EPYC).", "r²SCAN+rVV10 states of a free atom in the DFT code (1 atoms): 146 s on 8 vCPUs (AMD EPYC).", "r²SCAN+rVV10 single points for the adatom's vibrations in the DFT code, 2 runs (65 atoms): 933 to 977 s each on 16 vCPUs (AMD EPYC 9755).", "PBEsol relaxation of a bulk metal in the DFT code (1 atoms): 7 s on 8 vCPUs (AMD EPYC).", "PBEsol relaxation of a clean slab, 2 runs (64 atoms): 19 to 200 s each on 16 vCPUs (AMD EPYC).", "PBEsol single point of a clean slab, with the search for lower states, in the DFT code (64 atoms): 229 s on 16 vCPUs (AMD EPYC).", "PBEsol states of a free atom in the DFT code (1 atoms): 24 s on 8 vCPUs (AMD EPYC).", "PBEsol points that settle a minimum, and its search for lower states, in the DFT code, 2 runs (65 atoms): 249 to 291 s each on 16 vCPUs (AMD EPYC).", "PBEsol points that settle a saddle, and its search for lower states, in the DFT code (65 atoms): 249 s on 16 vCPUs (AMD EPYC).", "RPBE relaxation of a bulk metal in the DFT code (1 atoms): 6 s on 8 vCPUs (AMD EPYC).", "RPBE relaxation of a clean slab, 2 runs (64 atoms): 25 to 229 s each on 16 vCPUs (AMD EPYC).", "RPBE single point of a clean slab, with the search for lower states, in the DFT code (64 atoms): 277 s on 16 vCPUs (AMD EPYC).", "RPBE states of a free atom in the DFT code (1 atoms): 65 s on 8 vCPUs (AMD EPYC).", "RPBE points that settle a minimum, and its search for lower states, in the DFT code, 3 runs (65 atoms): 293 to 785 s each on 16 vCPUs (Intel Xeon).", "RPBE points that settle a saddle, and its search for lower states, in the DFT code, 3 runs (65 atoms): 784 to 1,405 s each on 16 vCPUs (AMD EPYC, Intel Xeon).", "RPBE single points that steer the search in the DFT code (65 atoms): 82 s on 16 vCPUs (Intel Xeon 6975P-C)."]}